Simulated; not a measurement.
{"formula": "AlNpF6", "space_group": "Fm-3m", "property": "electric field gradients and quadrupole couplings", "method": {"name": "r²SCAN+U (U = 1 eV on Np)", "program": "dft", "known_error": "In our tests on 74 crystals, none a known magnet or with a U, 83 quadrupole couplings lay typically 10% from the measured ones, but small ones can be far off, and in four salts with nearly degenerate d orbitals Fe's Mössbauer splittings were mostly 1.6 to 3 times too large."}, "notes": ["The gradients are for atoms at rest. Vzz is the tensor's principal value of largest size.", "Spin–orbit coupling is left out, which can move the gradients at and beside Np. In our tests it moved some heavy elements' by next to nothing, and Bi's in Bi₂Se₃ by over half.", "The gradients are those of the magnetic state, whose order, uneven filling of the orbitals or slight distortion can give a site a gradient or an asymmetry that the structure's symmetry forbids. Where it makes a site's atoms differ, the largest is given.", "The remaining notes are on the crystal's structure and ground state.", "The ground state's moments on neptunium are the spins alone, without the orbital moments that spin–orbit coupling brings. The real moments on neptunium, and their order, may be quite different, or they may vanish.", "With spin–orbit coupling a gap in r²SCAN+U is usually too narrow, so it needn't be nearer the real one than the gap without.", "r²SCAN+U can choose the wrong magnetic order, or give one to a crystal that really has none."], "caution": "The crystal's structure or ground state is in some doubt; see the notes after the results.", "values": {"sites": {"Al": {"Vzz_1e21_V_per_m2": 0.0}, "Np": {"Vzz_1e21_V_per_m2": null}, "F": {"Vzz_1e21_V_per_m2": 8.22, "asymmetry": 0.02, "Vzz_axis": "along ⟨100⟩ (towards a neighbouring Al)"}}}, "structure": {"cell": {"a": 8.251}, "sites": [["Al", "4a", 0, 0, 0], ["Np", "4b", 0.5, 0.5, 0.5], ["F", "24e", 0.219, 0, 0]], "relaxed_in": "r²SCAN+U (U = 1 eV on Np)", "starting_structure": "a calculated one from the Alexandria database"}, "ground_state": {"method": "r²SCAN+U", "program": "dft", "energy_above_hull_meV_per_atom": 113, "magnetic_order": "ferromagnetic", "kind_of_order_is_decided_in_this_method": false}, "notes_on_the_results": {"notes": ["In 10²¹ V/m², Vzz comes out as −20.0 (asymmetry 0.00) at Np. That isn't given as a value, since the f shell may be partly filled, and this calculation can't be relied on for which of its orbitals are filled.", "Among the atoms of F, Vzz lies along 3 different directions.", "By Löwdin's projections, F's p orbital along the axis of Vzz holds 1.81 electrons, and the two across it 1.92 each on average. These counts move charge from anions to cations, so they compare only between sites with like neighbours, and to about 0.03 electron. In our tests an imbalance of under 0.2 electron followed the gradient poorly.", "The remaining notes are on the crystal's structure and ground state.", "The magnetic order is undecided, since the lowest states are too close to rank with confidence.", "An order of the f orbitals strains the crystal by up to 2.3% and shifts atoms by up to 0.03 Å, which is averaged out in the structure that is given.", "The electrons with a U may settle in several states, and this is the lowest that a search found in this cell. An order of f orbitals can distort a crystal far more here than it really does."]}, "run_times": {"this_property": ["r²SCAN+U single point with electric field gradients (8 atoms, 320 k-points, spin-polarised): 63 s on 4 vCPUs (Intel Xeon).", "r²SCAN+U single point (8 atoms, 320 k-points, spin-polarised): 60 s on 4 vCPUs (Intel Xeon).", "Together these used 8.2 vCPU-minutes."]}}